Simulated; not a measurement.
{"formula": "Sr2Ir3Al9", "space_group": "C2/c", "property": "electric field gradients and quadrupole couplings", "method": {"name": "r²SCAN", "program": "dft", "known_error": "These runs use's own PAW data, which differ from the ground state's."}, "notes": ["The gradients are for atoms at rest. Vzz is the tensor's principal value of largest size. A coupling is the size of eQVzz/h, for the isotope's tabulated quadrupole moment Q (Stone, IAEA, INDC(NDS)-0833, 2021). A site's number counts its element's sites in the structure's order.", "Spin–orbit coupling is left out, which can move the gradients at and beside Ir. In our tests it moved some heavy elements' by next to nothing, and Bi's in Bi₂Se₃ by over half."], "caution": "Some of these results are doubtful; see the notes after them.", "values": {"sites": {"Sr": {"Vzz_1e21_V_per_m2": -1.69, "asymmetry": 0.42, "isotope": "87Sr", "quadrupole_coupling_size_MHz": 12.5, "highest_NQR_line_MHz": 2.05}, "Ir1": {"Vzz_1e21_V_per_m2": -6.05, "asymmetry": 0.13, "Vzz_axis": "at 56° to its shortest bond (to Al)", "isotope": "191Ir", "quadrupole_coupling_size_MHz": 119, "highest_NQR_line_MHz": 59.8}, "Ir2": {"Vzz_1e21_V_per_m2": -3.08, "asymmetry": 0.42, "Vzz_axis": "at 47° to its shortest bond (to Al)", "isotope": "191Ir", "quadrupole_coupling_size_MHz": 60.7, "highest_NQR_line_MHz": 31.2}, "Al1": {"Vzz_1e21_V_per_m2": 1.95, "asymmetry": 0.37, "isotope": "27Al", "quadrupole_coupling_size_MHz": 6.92, "highest_NQR_line_MHz": 2.03}, "Al2": {"Vzz_1e21_V_per_m2": 3.1, "asymmetry": 0.12, "isotope": "27Al", "quadrupole_coupling_size_MHz": 11.0, "highest_NQR_line_MHz": 3.28}, "Al3": {"Vzz_1e21_V_per_m2": 5.03, "asymmetry": 0.05, "isotope": "27Al", "quadrupole_coupling_size_MHz": 17.8, "highest_NQR_line_MHz": 5.34}, "Al4": {"Vzz_1e21_V_per_m2": 1.9, "asymmetry": 0.4, "isotope": "27Al", "quadrupole_coupling_size_MHz": 6.75, "highest_NQR_line_MHz": 1.97}, "Al5": {"Vzz_1e21_V_per_m2": 3.37, "asymmetry": 0.2, "isotope": "27Al", "quadrupole_coupling_size_MHz": 12.0, "highest_NQR_line_MHz": 3.56}}}, "structure": {"cell": {"a": 13.212, "b": 7.572, "c": 10.829, "beta": 114.17}, "sites": [["Sr", "8f", 0.1687, 0.084, 0.249], ["Ir", "4c", 0.25, 0.25, 0], ["Ir", "8f", 0.0853, 0.2443, 0.5005], ["Al", "4e", 0, 0.3761, 0.25], ["Al", "8f", 0.0616, 0.0882, 0.9339], ["Al", "8f", 0.0963, 0.4174, 0.0449], ["Al", "8f", 0.101, 0.3157, 0.7481], ["Al", "8f", 0.2258, 0.4193, 0.4378]], "relaxed_in": "r²SCAN", "starting_structure": "a calculated one from the Alexandria database"}, "ground_state": {"method": "r²SCAN", "program": "dft", "energy_above_hull_meV_per_atom": 9, "magnetic_order": "none"}, "notes_on_the_results": {"notes": ["At Ir1, a coarser mesh of k-points changes the gradient by 11%.", "At Ir2, a coarser mesh of k-points changes the gradient by 17%.", "By Löwdin's projections in the DFT code, Ir1's d orbitals hold 8.17 electrons, and dxy + dx²−y² − (dxz + dyz)/2 − dz² is +0.05, with z along the axis of Vzz; Ir2's d orbitals hold 8.16 electrons, and dxy + dx²−y² − (dxz + dyz)/2 − dz² is +0.03, with z along the axis of Vzz. These counts move charge from anions to cations, so they compare only between sites with like neighbours, and to about 0.03 electron. A positive imbalance makes Vzz more positive, but uneven p orbitals, which aren't counted, often outweigh it.", "The gradient at Ir1 and Ir2 is less sure than the known error says.", "At Sr, Al1, Al2, Al3, Al4 and Al5, a coarser mesh of k-points may change the gradient by up to a quarter, or by 0.04 × 10²¹ V/m² where it is small.", "The remaining notes are on the crystal's structure and ground state.", "The crystal lies 9 meV per atom above another structure of this formula, one built by analogy with a form of Ca₂Ir₃Al₉, in space group Cmcm."]}, "run_times": {"this_property": ["r²SCAN single point with electric field gradients (28 atoms, 240 k-points): 2.7 min on 4 vCPUs (Intel Xeon).", "r²SCAN single point with electric field gradients on a coarser k-mesh as a check (28 atoms, 98 k-points): 66 s on 4 vCPUs (Intel Xeon).", "r²SCAN single point (28 atoms, 192 k-points): 33 s on 16 vCPUs (AMD EPYC).", "Together these used 24 vCPU-minutes."]}}